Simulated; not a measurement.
{"formula": "Na3SbO3", "space_group": "I-43m", "property": "point defect", "of": {"defect": "Sb vacancy"}, "method": {"name": "r²SCAN supercell at one k-point, searched from several starting structures in PBEsol, corrected for its size, and set against HSE06's band edges", "program": "VASP 6.6.1, with our DFT code for the band edges and the permittivity, and pydefect 0.10.1 for the correction"}, "notes": ["At a charge of −1 or above, the vacancy's holes can bond the anions around it in many ways. So further starting structures brought those anions together, or moved one towards the empty site. The most promising new structures, if any, were also relaxed in r²SCAN, and count where it finds them clearly lower. A still lower one isn't ruled out.", "O₂ is taken as no richer than at 1000 K and 1 bar, and all else is at 0 K.", "The remaining notes are on the crystal's structure and ground state.", "The gap in r²SCAN is typically 20 to 30% too narrow, by our tests."], "caution": "Some of these results are doubtful; see the notes after them.", "structure": {"cell": {"a": 9.465}, "sites": [["Na", "24g", 0.1216, 0.1216, 0.3972], ["Sb", "8c", 0.3547, 0.3547, 0.3547], ["O", "24g", 0.1304, 0.1304, 0.6486]], "relaxed_in": "r²SCAN", "starting_structure": "a calculated one from the Materials Project"}, "values": {"host_band_gap_eV": 4.08, "stable_charges": [1, 0, -1, -2, -3], "further_charges_may_be_stable": true, "transition_levels": [{"charges": "+1/0", "above_valence_band_eV": 1.35, "below_conduction_band_eV": 2.73}, {"charges": "0/-1", "above_valence_band_eV": 1.62, "below_conduction_band_eV": 2.47}, {"charges": "-1/-2", "above_valence_band_eV": 2.55, "below_conduction_band_eV": 1.54}, {"charges": "-2/-3", "above_valence_band_eV": 3.32, "below_conduction_band_eV": 0.76}], "formation_energy_with_fermi_level_at_valence_band_top_eV": {"+2": 4.28, "+1": 4.22, "0": 5.57, "-1": 7.19, "-2": 9.74, "-3": 13.06}, "formation_energy_with_fermi_level_in_mid_gap_eV": 5.15, "growth_for_these_energies": {"favours_the_defect": "most", "chemical_potentials_from_elements_at_0_K_eV": {"Sb": -1.56}, "in_equilibrium_with": ["solid Na₅SbO₅ (structure by analogy)"]}, "opposite_growth": {"chemical_potentials_from_elements_at_0_K_eV": {"Sb": 0.0}, "in_equilibrium_with": ["elemental Sb"], "adds_to_formation_energy_eV": 1.56}, "unpaired_electrons": {"+1": 0, "0": 1, "-1": 2, "-2": 1, "-3": 0}, "capture_of_a_carrier": {"charge_before": 0, "captures": "electron", "zero_phonon_line_eV": 2.47, "relaxation_energy_eV": 2.39, "mean_phonon_energy_meV": null, "huang_rhys_factor": null, "classical_barrier_to_nonradiative_capture_eV": null, "emission_peak_if_radiative_eV": null, "emission_width_at_300_K_eV": null}}, "ground_state": {"method": "r²SCAN", "program": "our DFT code", "energy_above_hull_meV_per_atom": 0, "magnetic_order": "none"}, "notes_on_the_results": {"notes": ["Charges from +3 to −3 were calculated, in a supercell of 56 atoms whose images lie 9.5 Å apart. There, at one mean-value k-point, away from Γ, VASP relaxed 46 defect structures with PBEsol, and then, with r²SCAN, the best at each charge that the defect held. A relaxation stops, often at its first step in the second functional, once it is predicted to gain under 4 meV more in the first or 8 meV in the second, and that gain is counted. One that runs out of steps may have up to 50 meV left. The size correction (after Kumagai and Oba) uses a static permittivity of 6.5.", "Aligned by the mean electrostatic potential, HSE06's valence-band top lies 0.44 eV below r²SCAN's, and its conduction-band bottom 0.24 eV above r²SCAN's, whose gap is 3.40 eV with the supercell's settings. These values leave out spin–orbit coupling, which narrows the ground state's gap by 0.05 eV. Unless it is said below, a deep level stays put while those edges move, so its depth changes by that edge's shift.", "At a charge of −3, its 3 nearest O (at first 1.96 Å away) move about 0.4 Å outwards. At a charge of −2, with one unpaired electron and 94% of the atoms' spin on three O, its 3 nearest O (at first 1.96 Å away) move about 0.35 Å outwards. At a charge of −1, with two unpaired electrons and 95% of the atoms' spin on three O, its 3 nearest O (at first 1.96 Å away) move about 0.25 Å outwards. At a charge of 0, with one unpaired electron and 89% of the atoms' spin on two O, one O atom nearby moves 1.8 Å, and then has 1 O at 1.46 Å. At a charge of +1, one O atom nearby moves 1.9 Å, into the empty site, and then has 2 O at 1.49 Å.", "At a charge of 0 the defect can capture an electron from the conduction-band bottom, which frees 2.47 eV. The atoms then rearrange, by 9.0 amu^½ Å in mass-weighted distance, and give 2.39 eV to phonons, so the emission peaks at 0.08 eV. Of that relaxation, 0.22 eV is the correction for the cell's size, mostly for the ions' polarisation beyond it. The motion and its forces are only those within the cell. An atom moves by 1.5 Å or more, so that distance is too long if a like site lies nearer. By the forces that set off that motion, the phonons' mean energy is 17 meV, and so the Huang–Rhys factor is 138. That makes the band 0.48 eV wide at half its height in the cold, and 0.84 eV at 300 K. The two states' parabolas cross 0.00 eV up, which is the classical barrier to capture without light. Any error in HSE06's gap passes into these energies. One pair of parabolas doesn't describe so long a move, so the phonons' energy, the Huang–Rhys factor and the barrier can't be trusted. By these energies so much of what the capture frees goes to phonons that it would hardly give light, so its peak and width are only for information. The electron is taken from its band's edge, though by this method it first traps itself in this crystal, by perhaps 0.51 eV, which would lower the zero-phonon line by as much. In our tests in GaN, this method's emission peaks were 0.15 to 0.9 eV too low.", "With the Fermi level at the conduction-band bottom, Na on Sb's site and a distant vacancy of Na together cost 2.3 eV less, so there this vacancy may turn into such a pair.", "With the Fermi level at the valence-band top, the formation energy is 5.73 eV at a charge of +3. By these runs that charge is never stable, and in a larger cell the defect may not keep it.", "The size correction reaches 4.1 eV, so the energy at a charge of −2 and −3 is less sure. Each charge's spin was chosen at a k-point that splits degenerate levels, and in PBEsol unless another came close there, so a higher one may be the true one. Only the nearest neighbours are listed, so longer bonds may be left out. HSE06 often makes so wide a gap too narrow, by a few tenths of an eV or, in the widest, by over 2 eV, so levels may lie further from one edge or both than is given, and one just inside the true gap may be missed. The edges' error also passes into the formation energies of charged states, and of those with a shallow or localised carrier."], "on_the_method": {"known_error": "This sort of defect wasn't checked systematically, but donors' levels deeper than 0.1 eV were 0.4 eV from measured ones on average, and anion vacancies' 0.6 eV; formation energies were 0.5 eV off for Schottky and Frenkel pairs, nearly all in halides, and a like calculation of neutral oxygen vacancies was 0.8 eV off."}}, "run_times": {"this_property": ["Our DFT code, HSE06 single point with band energies (28 atoms, 3×3×3 k-mesh, bands at 2 k-points): 69 s on 16 vCPUs (AMD EPYC).", "Our DFT code, r²SCAN single point with band energies (28 atoms, 4×4×4 k-mesh, bands at 4 k-points): 17 s on 4 vCPUs (AMD EPYC).", "Our DFT code, r²SCAN DFPT Γ-point phonons, permittivity and Born charges with their ground state (28 atoms, 3×3×3 k-mesh, further k-points of its own for the field's response): 50 s on 16 vCPUs (AMD EPYC).", "pydefect, finite-size charge corrections, 50 runs: 2 to 3 s each on 4 vCPUs, summing to 1.8 min.", "Its runs, timed or not, include those on the perfect crystal, and any on an element, but not those behind its hull of competing phases."]}}